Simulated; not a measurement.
{"formula": "Na2ZnAlF7", "space_group": "Imma", "property": "Seebeck coefficient against doping and temperature", "of": {"carriers": "electrons"}, "method": {"name": "Boltzmann equation at a constant relaxation time, on r²SCAN's bands with spin–orbit coupling", "program": "The DFT code and BoltzTraP2 26.3.1", "known_error": "In our only tests with gaps over 1 eV in r²SCAN, on three oxides and TiCoSb, whose gaps reach 2.2 eV, it fell short of all 14 measured coefficients, typically by a third."}, "notes": ["BoltzTraP2 interpolated the bands from 113 k-points that symmetry leaves distinct, and misses further points near the edges by about 1 meV.", "Each mass is that of one parabolic band with as many electrons and the same conductivity or Seebeck coefficient.", "The values without an axis are for grains of all orientations side by side.", "While one sign of carrier conducts, the coefficient depends on how the relaxation time changes with energy, and not on its length. The second set of values has scattering in proportion to the density of states, which in doped crystals missed measurements by more, nearly always falling short, and sometimes had the wrong sign.", "The highest power factor is sought among the dopings of 10¹⁷ to 10²¹ per cm³ that give the coefficient the carriers' own sign, and leave the Fermi level within 0.5 eV of the gap.", "Doping only moves the Fermi level in the static crystal's bands, which is crude at 10²¹ per cm³. Phonon drag and polarons are left out, and whether the crystal can be so doped or so heated isn't calculated.", "The remaining notes are on the crystal's structure and ground state.", "The gap of a halide in r²SCAN is typically 25 to 35% too narrow, by our tests."], "caution": "Some of these results are doubtful; see the notes after them.", "values": {"net_doping_per_cm3": [1e+18, 1e+19, 1e+20, 1e+21], "seebeck_coefficient_microvolt_per_K": {"300 K": [-418, -226, -75, null], "600 K": [-508, -312, -134, null], "900 K": [-561, -364, -177, null]}, "seebeck_coefficient_with_scattering_by_density_of_states_microvolt_per_K": {"300 K": [-369, -183, -51, null], "600 K": [-460, -266, -99, null], "900 K": [-513, -317, -136, null]}, "seebeck_coefficient_by_axis_microvolt_per_K": {"a": {"300 K": [-418, -226, -76, null], "600 K": [-508, -312, -135, null], "900 K": [-561, -364, -178, null]}, "b": {"300 K": [-418, -226, -75, null], "600 K": [-507, -311, -134, null], "900 K": [-560, -363, -177, null]}, "c": {"300 K": [-418, -226, -75, null], "600 K": [-508, -312, -134, null], "900 K": [-560, -363, -177, null]}}, "conductivity_over_relaxation_time_1e18_per_ohm_m_s": {"300 K": [0.05, 0.5, 4.9, null], "600 K": [0.049, 0.49, 4.8, null], "900 K": [0.049, 0.48, 4.8, null]}, "conductivity_over_relaxation_time_by_axis_1e18_per_ohm_m_s": {"a": {"300 K": [0.05, 0.5, 4.9, null], "600 K": [0.049, 0.49, 4.9, null], "900 K": [0.049, 0.49, 4.8, null]}, "b": {"300 K": [0.05, 0.5, 4.9, null], "600 K": [0.049, 0.49, 4.9, null], "900 K": [0.049, 0.49, 4.8, null]}, "c": {"300 K": [0.05, 0.5, 4.9, null], "600 K": [0.049, 0.49, 4.8, null], "900 K": [0.048, 0.48, 4.8, null]}}, "fermi_level_above_the_conduction_band_bottom_eV": {"300 K": [-0.06, 0.01, 0.13, null], "600 K": [-0.17, -0.05, 0.12, null], "900 K": [-0.31, -0.13, 0.09, null]}, "conductivity_mass_in_electron_masses": {"300 K": [0.56, 0.56, 0.58, null], "600 K": [0.57, 0.57, 0.58, null], "900 K": [0.58, 0.58, 0.59, null]}, "seebeck_mass_in_electron_masses": {"300 K": [0.55, 0.56, 0.56, null], "600 K": [0.56, 0.56, 0.56, null], "900 K": [0.56, 0.56, 0.56, null]}, "highest_power_factor_over_relaxation_time_1e10_W_per_m_K2_s": {"300 K": 3.1, "600 K": 8.7, "900 K": 16}, "doping_at_that_power_factor_per_cm3": {"300 K": 4e+19, "600 K": 1e+20, "900 K": 2e+20}, "seebeck_coefficient_at_that_power_factor_microvolt_per_K": {"300 K": -130, "600 K": -132, "900 K": -134}, "gap_of_these_bands_eV": 5.64}, "structure": {"cell": {"a": 7.052, "b": 10.104, "c": 7.352}, "sites": [["Na", "4a", 0, 0, 0], ["Na", "4c", 0.25, 0.25, 0.25], ["Zn", "4d", 0.25, 0.25, 0.75], ["Al", "4b", 0, 0, 0.5], ["F", "4e", 0, 0.25, 0.8745], ["F", "8h", 0, 0.0829, 0.278], ["F", "16j", 0.1862, 0.112, 0.5638]], "relaxed_in": "r²SCAN", "starting_structure": "a measured one from the Crystallography Open Database"}, "ground_state": {"method": "r²SCAN", "program": "dft", "energy_above_hull_meV_per_atom": 7, "magnetic_order": "none"}, "notes_on_the_results": {"notes": ["The bands have a gap of 5.64 eV, against a gap of 5.64 eV without spin–orbit coupling.", "Within 0.3 eV of their bottom, the conduction bands have minima at Γ (one valley).", "A null Seebeck coefficient at one doping is where the Fermi level would lie over 0.5 eV beyond the gap, which wasn't calculated."]}, "run_times": {"this_property": ["r²SCAN+SOC single point with band energies, 3 runs (22 atoms, 45 k-points): from 20 s (bands at 25 k-points) to 41 s (bands at 78 k-points) on 16 vCPUs (Intel Xeon), summing to 90 s.", "BoltzTraP2, band interpolation and Boltzmann transport (22 atoms, 5 bands, 113 irreducible k-points): 5 s on 4 vCPUs (AMD EPYC).", "BoltzTraP2, band interpolation and search for valleys (22 atoms, 5 bands, 113 irreducible k-points): 3 s on 4 vCPUs (AMD EPYC).", "Together these used 25 vCPU-minutes."]}}